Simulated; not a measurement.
{"formula": "LaCuTeS", "space_group": "R-3m", "property": "electric field gradients and quadrupole couplings", "method": {"name": "r²SCAN+rVV10", "program": "dft", "known_error": "In our tests on 74 crystals, 83 quadrupole couplings of various elements lay typically 10% from the measured ones, and within 25% four times in five, though small ones can be far off."}, "notes": ["The gradients are for atoms at rest. Vzz is the tensor's principal value of largest size. A coupling is the size of eQVzz/h, for the isotope's tabulated quadrupole moment Q (Stone, IAEA, INDC(NDS)-0833, 2021).", "Spin–orbit coupling is left out, which can move the gradients at and beside Te. In our tests it moved some heavy elements' by next to nothing, and Bi's in Bi₂Se₃ by over half.", "The remaining notes are on the crystal's structure and ground state.", "r²SCAN+rVV10 puts Cu's and Ag's filled d levels too high, so such a compound's gap is typically 0.6 to 1.1 eV too narrow, and can close.", "With spin–orbit coupling a gap in r²SCAN+rVV10 is usually too narrow, so it needn't be nearer the real one than the gap without."], "values": {"sites": {"La": {"Vzz_1e21_V_per_m2": 5.52, "asymmetry": 0.0, "isotope": "139La", "quadrupole_coupling_size_MHz": 27.5, "highest_NQR_line_MHz": 5.89}, "Cu": {"Vzz_1e21_V_per_m2": -0.21, "asymmetry": 0.0, "Vzz_axis": "along c (towards a neighbouring Te)", "isotope": "63Cu", "quadrupole_coupling_size_MHz": 1.13, "highest_NQR_line_MHz": 0.565}, "Te": {"Vzz_1e21_V_per_m2": -10.8, "asymmetry": 0.0}, "S": {"Vzz_1e21_V_per_m2": 0.0}}}, "structure": {"cell": {"a": 4.542, "c": 34.372}, "sites": [["La", "6c", 0, 0, 0.1103], ["Cu", "6c", 0, 0, 0.302], ["Te", "6c", 0, 0, 0.3807], ["S", "6c", 0, 0, 0.1968]], "relaxed_in": "r²SCAN+rVV10", "starting_structure": "a calculated one from the Alexandria database"}, "ground_state": {"method": "r²SCAN+rVV10", "program": "dft", "energy_above_hull_meV_per_atom": 112, "magnetic_order": "none"}, "notes_on_the_results": {"notes": ["By Löwdin's projections, Cu's d orbitals hold 9.86 electrons, and dxy + dx²−y² − (dxz + dyz)/2 − dz² is −0.01, with z along the axis of Vzz. These counts move charge from anions to cations, so they compare only between sites with like neighbours, and to about 0.03 electron. A positive imbalance makes Vzz more positive, but uneven p orbitals, which aren't counted, often outweigh it.", "At S, Vzz is under 0.005 in size, and is counted as zero.", "The remaining notes are on the crystal's structure and ground state.", "The crystal lies 112 meV per atom above another structure of this formula, a measured one (COD 4322569) in space group P2_1/c."]}, "run_times": {"this_property": ["r²SCAN+rVV10 single point with electric field gradients (8 atoms, 242 k-points): 22 s on 4 vCPUs (AMD EPYC).", "r²SCAN+rVV10 single point (8 atoms, 242 k-points): 26 s on 4 vCPUs (AMD EPYC).", "Together these used 3.2 vCPU-minutes."]}}